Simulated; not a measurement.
{"formula": "MgPtZn", "space_group": "Amm2", "property": "relaxed structure and formation energy", "method": {"name": "r²SCAN", "program": "our DFT code", "known_error": "On alloys and other crystals with few anions or none in our tests, it missed measured formation enthalpies by 0.05 eV per atom and volumes by 1.5% on average. Its competing phases and elements may have used any of our builds. Put on one zero, their energies agreed within 0.13 meV per atom in nine of ten, but about one magnetic run in fifty ended in another state."}, "notes": ["The values with spin–orbit coupling rest on a further run, with no atom moved. All the others leave it out. In our tests on six compounds, our DFT code and VASP differed by 0.01 eV per atom on average in the coupling's effect on the formation energy.", "The hull is built from a list of measured and predicted phases of these elements, in the same method. Most of those were relaxed by a learned potential and then loosely by DFT, which in a few left the potential's cell as it was.", "In our tests the cohesive energies of 22 transition metals missed by 0.4 eV per atom on average, and a compound carries its elements' errors in proportion.", "The states at the Fermi level are averaged over about 0.1 eV.", "A label such as Mg1 counts that element's sites, in the structure's order.", "The formation energy is relative to hcp Mg, fcc Pt and hcp Zn."], "values": {"formation_energy_eV_per_atom": -0.634, "energy_above_hull_meV_per_atom": 49, "cohesive_energy_eV_per_atom": 3.59, "band_gap_eV": 0.0, "states_at_fermi_level_per_eV_per_atom": 0.24, "unenhanced_sommerfeld_coefficient_mJ_per_K2_per_mol_of_atoms": 0.56, "density_g_per_cm3": 10.35, "volume_Å3_per_atom": 15.22, "magnetic_order": "none", "formation_energy_with_spin_orbit_eV_per_atom": -0.61, "band_gap_with_spin_orbit_eV": 0.0, "states_at_fermi_level_with_spin_orbit_per_eV_per_atom": 0.24, "dimensions_of_bonding": 3, "is_polar": true, "nearest_neighbours_Å": {"Pt–Zn": 2.66, "Mg–Zn": 2.7, "Mg–Pt": 2.71}, "neighbours": {"Mg1": "4 Zn (2 at 2.70 and 2 at 2.81 Å), 6 Pt (4 at 2.74 and 2 at 2.78 Å) and 2 Mg at 3.04 Å [cuboctahedron]", "Mg2": "4 Pt (2 at 2.71 and 2 at 2.73 Å), 6 Zn (4 at 2.73 and 2 at 2.81 Å) and 2 Mg at 3.04 Å [cuboctahedron]", "Pt1": "6 Zn (2 at 2.66 and 4 at 2.75 Å), 4 Mg (2 at 2.73 and 2 at 2.78 Å) and 2 Pt at 3.10 Å [cuboctahedron]", "Pt2": "4 Zn (2 at 2.71 and 2 at 2.79 Å), 6 Mg (2 at 2.71 and 4 at 2.74 Å) and 2 Pt at 3.10 Å [cuboctahedron]", "Zn1": "4 Pt (2 at 2.66 and 2 at 2.79 Å), 6 Mg (4 at 2.73 and 2 at 2.81 Å) and 2 Zn at 3.05 Å [cuboctahedron]", "Zn2": "4 Mg (2 at 2.70 and 2 at 2.81 Å), 6 Pt (2 at 2.71 and 4 at 2.75 Å) and 2 Zn at 3.05 Å [cuboctahedron]"}, "lowest_mixture_of_other_formulas": [{"formula": "Mg2Pt2Zn", "space_group": "Immm", "share_of_atoms": 0.667, "formation_energy_eV_per_atom": -0.775, "structure_is_from": "Alexandria"}, {"formula": "Mg2PtZn3", "space_group": "R-3m", "share_of_atoms": 0.2, "formation_energy_eV_per_atom": -0.485, "structure_is_from": "Alexandria"}, {"formula": "PtZn3", "space_group": "I4/mmm", "share_of_atoms": 0.133, "formation_energy_eV_per_atom": -0.441, "structure_is_from": "the Materials Project"}], "energy_above_that_mixture_meV_per_atom": 38}, "structure": {"cell": {"a": 4.07, "b": 3.627, "c": 12.377}, "sites": [["Mg", "2a", 0, 0, 0], ["Mg", "2b", 0.5, 0, 0.1826], ["Pt", "2a", 0, 0, 0.33], ["Pt", "2b", 0.5, 0, 0.5193], ["Zn", "2a", 0, 0, 0.6732], ["Zn", "2b", 0.5, 0, 0.8563]], "relaxed_in": "r²SCAN", "before_relaxation": {"source": "a calculated one from the Open Quantum Materials Database", "space_group": "Amm2", "cell": {"a": 4.223, "b": 3.406, "c": 12.943}, "sites": [["Mg", "2a", 0, 0, 0], ["Mg", "2b", 0.5, 0, 0.1883], ["Pt", "2a", 0, 0, 0.3288], ["Pt", "2b", 0.5, 0, 0.5264], ["Zn", "2a", 0, 0, 0.6714], ["Zn", "2b", 0.5, 0, 0.864]]}}, "notes_on_the_results": {"notes": ["DFT reaches this structure both by itself and after a learned potential has taken the relaxation's first steps. No distortion of lower symmetry was looked for, except any that an order of spins or orbitals brings, so the crystal may be unstable against one.", "The crystal lies 49 meV per atom above another structure of this formula, one built by analogy with a form of MgCoZn, in space group Imma. That structure has a formation energy of −0.683 eV per atom and 16.1 Å³ per atom, and is listed with 6 atoms in its primitive cell. On its own mesh of k-points, that structure's gap is zero in r²SCAN.", "No lower state came from starting with parallel spins."]}, "run_times": {"relaxation_and_ground_state": ["The learned potential PET-MAD, first guess at the structure, which DFT may not use (6 atoms): 10 s on 4 vCPUs (AMD EPYC).", "Our DFT code, r²SCAN single point, 6 runs (6 atoms): from 14 s (400 k-points, light settings) to 36 s (972 k-points) on 4 vCPUs (Intel Xeon), summing to 2.4 min.", "Our DFT code, r²SCAN relaxation, 3 runs (6 atoms): from 14 s (200 k-points, 2 steps) to 37 s (450 k-points, 5 steps) on 4 vCPUs (Intel Xeon), summing to 73 s.", "Our DFT code, r²SCAN relaxation (6 atoms, 972 k-points, 5 steps): 19 s on 16 vCPUs (Intel Xeon).", "Our DFT code, r²SCAN single point with band energies (6 atoms, 480 k-points, bands at 369 k-points): 9 s on 16 vCPUs (Intel Xeon).", "Our DFT code, r²SCAN single point with density of states (6 atoms, 288 k-points, 2,304-point k-mesh for the density of states): 30 s on 4 vCPUs (Intel Xeon).", "Our DFT code, r²SCAN+SOC single point with density of states (6 atoms, 288 k-points, 2,304-point k-mesh for the density of states): 40 s on 16 vCPUs (Intel Xeon).", "Together these used 35 vCPU-minutes."]}}